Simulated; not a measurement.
{"material": "amorphous As₁₀Se₉₀", "nominal_atomic_percent": {"As": 10.0, "Se": 90.0}, "how_its_cells_were_made": "A learned potential (a NEP) cooled 6 melts of about 100 atoms (starting temperature 1200 K) at 0.7 K/ps, under 0.3 GPa, and another, PET-MAD, annealed them. VASP, in r²SCAN+rVV10 without spin, then relaxed each glass's atoms and volume at 0 K. The melts were cooled under a load, which was chosen to bring six trial glasses near their measured densities. So fast a quench leaves more disorder than a real glass has, and the composition may really crystallise or unmix.", "cell": "Number 5 of 6. One cell's values scatter about the glass's.", "atoms_in_the_cell": {"As": 10, "Se": 90}, "structure": {"method": "A learned potential's quench, last relaxed in r²SCAN+rVV10 by our DFT code.", "cubic_cell_side_angstrom": 14.622, "positions_angstrom": {"As": [[0.65, 5.03, 11.33], [12.48, 3.84, 9.51], [8.75, 4.43, 10.48], [13.72, 0.07, 2.14], [4.98, 6.38, 1.96], [6.89, 13.42, 0.42], [13.96, 5.73, 0.36], [4.87, 8.63, 7.61], [9.63, 0.93, 13.89], [5.22, 12.29, 7.98]], "Se": [[7.97, 9.74, 5.28], [13.84, 9.55, 6.93], [4.73, 6.07, 10.43], [8.52, 4.35, 12.88], [13.44, 14.09, 13.24], [10.52, 13.66, 4.56], [4.71, 14.42, 9.04], [2.62, 0.89, 6.33], [7.22, 0.87, 13.81], [13.71, 12.53, 8.67], [8.96, 10.69, 1.9], [14.14, 8.76, 9.21], [12.14, 9.98, 13.59], [10.07, 0.35, 1.54], [10.94, 4.5, 5.08], [5.02, 13.28, 4.32], [7.97, 3.53, 2.56], [14.24, 0.12, 9.54], [8.37, 8.75, 13.92], [11.51, 11.57, 4.45], [10.75, 3.15, 11.02], [1.58, 14.27, 10.61], [13.51, 1.36, 0.04], [11.71, 2.38, 4.5], [13.41, 4.27, 2.16], [14.2, 6.67, 4.79], [10.07, 13.25, 14.52], [0.7, 1.55, 3.19], [9.99, 9.34, 6.35], [12.39, 11.17, 11.57], [2.9, 3.01, 9.39], [6.38, 11.87, 13.22], [5.48, 11.36, 3.14], [2.81, 11.95, 8.05], [0.98, 13.41, 12.82], [14.32, 9.81, 14.47], [4.6, 2.16, 5.75], [9.69, 13.71, 10.59], [8.26, 0.86, 9.98], [3.11, 10.67, 0.28], [5.98, 11.1, 9.92], [4.63, 9.1, 14.05], [4.08, 2.69, 13.2], [12.06, 9.41, 10.02], [11.71, 12.96, 7.54], [8.94, 3.89, 6.17], [1.71, 14.41, 4.51], [4.91, 0.48, 2.61], [0.73, 5.18, 3.42], [1.33, 9.17, 6.03], [12.17, 5.26, 13.5], [3.83, 4.26, 2.05], [1.9, 2.24, 13.79], [8.09, 13.19, 4.56], [9.62, 6.7, 10.49], [3.69, 7.37, 3.79], [11.76, 1.89, 8.19], [6.88, 9.26, 8.78], [13.52, 6.55, 11.79], [14.16, 2.9, 11.0], [9.85, 12.19, 8.82], [3.43, 7.65, 9.31], [6.56, 1.18, 6.63], [9.35, 5.15, 1.48], [10.9, 6.51, 8.53], [6.17, 0.16, 10.83], [7.89, 0.9, 4.72], [3.98, 5.89, 5.59], [1.28, 4.59, 13.74], [1.62, 3.69, 7.58], [3.65, 7.06, 0.07], [11.3, 10.88, 2.18], [5.24, 2.96, 0.68], [9.44, 7.03, 6.78], [14.41, 11.01, 1.87], [7.0, 7.6, 12.28], [11.0, 3.65, 0.75], [7.37, 4.6, 4.52], [5.92, 6.7, 6.65], [8.4, 10.74, 12.72], [13.14, 1.72, 6.29], [3.36, 10.46, 2.59], [4.92, 4.17, 9.06], [4.5, 13.83, 0.73], [6.53, 5.56, 13.3], [0.85, 13.1, 1.6], [13.51, 5.51, 6.72], [0.66, 5.82, 8.24], [8.27, 8.81, 3.12], [2.36, 11.29, 5.86]]}}, "density": {"method": "The volume that VASP's r²SCAN+rVV10 gave after the learned potential's quench.", "known_error": "It was about 4% under the measured density in 32 chalcogenide glasses and films.", "g_per_cm3": 4.17}, "thermal_conductivity": {"method": "Calculated by the harmonic theory of Allen and Feldman, in r²SCAN+rVV10 without spin, by our plane-wave PAW DFT code. That relaxed the cell's atoms again at its volume, to 0.003 eV/Å, and found its force constants by perturbation theory, at 300 eV and Γ. They were interpolated to 4×4×4 wavevectors, with the long-ranged forces of the Born charges. A mode's diffusivity sums its couplings to the others by the heat flux, and we gave that sum's delta function a Gaussian's standard deviation of 0.34 meV, which is four spacings of the lower half of the modes. The modes have Bose–Einstein statistics, and the structure is frozen at every temperature. Anharmonicity, the long free paths of sound waves, any electrons' heat and a film's interfaces are left out.", "known_error": "It usually reads low, and it failed its check on changes. For about 35 chalcogenide glasses and films at room temperature, it gave a median of about 0.75 of the measured value, and 0.6 to 1.15 for eight in ten. Most bulk selenides read about 0.7, as did Ge₂Sb₂Te₅, the best-measured film, while one laboratory's films and two Te-rich glasses mostly read high. It followed the changes among bulk Ge–Ga–Se glasses, but among like tellurides it did worse than assuming none. Other temperatures are unchecked, and many such glasses soften or crystallise below 600 K.", "at_300_k_w_per_m_k": 0.133, "along_x_y_and_z_at_300_k_w_per_m_k": [0.123, 0.127, 0.149], "by_temperature_w_per_m_k": {"100 K": 0.123, "150 K": 0.129, "200 K": 0.131, "250 K": 0.132, "300 K": 0.133, "400 K": 0.134, "500 K": 0.134, "600 K": 0.134}}, "dielectric_response": {"method": "Perturbation theory in r²SCAN+rVV10 by our DFT code, on one shifted k-point, with the ions' part from the harmonic modes at Γ. One soft mode can dominate that part in a cell.", "known_error": "These weren't checked against measurements, and defect levels in a quenched cell's gap can inflate them. In 99 chalcogenide cells the electronic constant was a median 6% above that of a method in VASP, and the static one 9%.", "electronic_dielectric_constant": 7.54, "static_dielectric_constant": 10.5, "mean_born_charges_e": {"As": 1.44, "Se": -0.16}}, "run_times": ["r²SCAN+rVV10 relaxation, perturbation theory with a field and Allen–Feldman sums in our DFT code (100 atoms): 1,193 s on 16 vCPUs (AMD EPYC)."]}